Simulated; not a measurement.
{"title": "A matched pair for the selective deposition of Mo: Mo(NMe₂)₄, with no inhibitor, on oxidised Cu and on SiO₂", "precursor": "Mo(NMe₂)₄ [tetrakis(dimethylamido)molybdenum]", "co-reactant": "H₂ [hydrogen]", "series": ["Selective deposition: Mo(NMe₂)₄ [tetrakis(dimethylamido)molybdenum], with no inhibitor, on two surfaces. The first is each member in turn, and the second is amorphous SiO₂ with 4.1 OH per nm²", "Selective deposition: each precursor, with no inhibitor, on two surfaces. The first is Cu₂O(100) with 5.6 bridging OH per nm² (a model of copper's native oxide), and the second is amorphous SiO₂ with 4.1 OH per nm²"], "method": "Plane-wave PAW DFT, on periodic slabs. Learned potentials quenched any glass and proposed the poses and paths, and r²SCAN+rVV10 refined the lowest, so it gives the structures, bond lengths and charges. The other functionals' energies are single points on those structures, with hybrids only where the slab has a gap. A lower pose or path may exist, and only a few sorts of first reaction were searched.", "known_errors": "Such calculations failed our test of whether they predict a measured selectivity. A kinetic rule, which we fixed beforehand, turned their energies into a call of growth on one surface, on the other, or with no selectivity. It was right for 22 of 50 published cases (44%), where always saying “no selectivity” is right for 25. Of the 25 selective cases it got 6 and had 3 backwards, and it called 9 of the other 25 selective. Where all the functionals agreed it was right for 19 of 38. On 24 further cases it got 11, as does that same guess. This tests the slabs, the energies and that rule together, and says nothing of any one energy's accuracy. The simpler comparisons of rates that are given here weren't tested themselves, and neither they nor the methods' agreement should be read as a forecast of whether or where a film grows. Each surface is one small, ideal patch, which is taken to stay as it is. A rate is that of the most reactive site that was found, however scarce, so a face with few such sites can seem as reactive as one with many. Steps, grain boundaries, dirt, later reactions, the precursor's decomposition in the gas and the growth of nuclei are left out, so a ratio of first steps' rates isn't a film's selectivity. This method's transition states missed our check against measurements: r²SCAN+rVV10 put 18 of 19, mostly of small molecules on silicon and metals, lower against the gas than experiments do, and was off by 0.38 eV on average (76% of their mean size, or 3.7 decades in a rate at 250 °C), and rev-vdW-DF2 by 0.30 eV (59%). A second check judged r²SCAN+rVV10's mean errors by pass marks that we fixed beforehand. Its measurements are mostly of small molecules, and its desorptions mostly of weakly bound ones, near 200 K. The 55 free-energy barriers to desorption from metals were 22% off, mostly too high, which passes, but is no better than guessing one value for all (rev-vdW-DF2 was 30% off, mostly too low, and misses). Without Au and Ag r²SCAN+rVV10's error is 32%, which would miss. The 31 on bare oxides and graphite were 18% off, which passes (rev-vdW-DF2 was 29% off, and misses). The 20 prefactors of desorption were 1.5 decades off, mostly too high, which only just passes, but is no better than guessing one value for all. The 16 free-energy barriers to a first reaction on metals were 26% off, mostly too low, which misses (rev-vdW-DF2 was 26% off, mostly too low, and misses). The 14 free-energy barriers to a layer's decomposition on metals were 51% off, mostly too high, which misses, and is no better than guessing one value for all (rev-vdW-DF2 was 50% off, and misses). The worst was four times too high, in a perfect layer that left its fragments no free site, and 3 more layers gave no value. The 10 chances that a precursor reacts at a collision were 4.2 decades off, too high in 8, which misses, and is no better than guessing one value for all (rev-vdW-DF2 was 4.0 decades off, too high in 8, and misses). About half of those references are our estimates from the dose that saturates a face, whereas the calculation is for its best site. The 12 chances that H₂ or CH₄ reacts at a collision with a metal were 1.6 decades off, too high in 12, which passes (rev-vdW-DF2 was 1.0 decades off, too high in 10, and passes). The 43 full layers' densities were 27% off, which misses. On metals the outcome was right for 42 of 43 molecules that react on heating, and 18 of 27 that leave whole, which misses. Another 5 of its slowest cases hadn't ended. No rate was checked for a precursor of Mo, Ru or Hf, on a native oxide, or for any precursor on a layer. The SiO₂ slab isn't in its lowest form. The values here count from the slab as it was prepared, unless they say otherwise.", "definitions": "Energies are electronic ones, in eV, with no zero-point term. A binding energy, a top and a reaction energy count from the surface and the molecule apart, and are negative where they lie lower. A reaction's top is its highest saddle, or what stands in for one, and its products may lie higher still. Its barrier is that top above the whole molecule's bound state, as it's given. No barrier was searched between that state and the gas or a path's start, so the desorption barrier is taken as the binding's size. A reaction's values are those of the site where its path was followed, and its product may lie lower at another. A table of the fastest reaction's rates takes each method's own fastest at each temperature. A star marks what is bound to the surface, and ·H a molecule or ligand that has taken up a hydrogen.", "rates": {"about": "Rates are by transition-state theory, from each named method's energies on r²SCAN+rVV10's structures, with a value for each temperature. The spread is the range of the methods' logarithms. rev-vdW-DF2 and optB88-vdW are close kin, so their agreement shows little. Gases are ideal, with their translation, rigid rotation, symmetry number and spin. Calculated vibrations are r²SCAN+rVV10's harmonic ones, of the whole molecule and of the surface's light atoms that it engages. A small imaginary one counts as real, and any under 50 cm⁻¹ is raised to that. Estimated vibrations come from a rule of ours, which turns a gas's rigid motions into soft vibrations and is fitted to calculated ones, so their prefactors are only typical ones. On 919 calculated states, most of them outside that fit, it misses the free energy's thermal part by 12% on average (about 13-fold in a rate at 280 °C), and by far more with bulky ligands, so it's shifted to match a like calculated state where there is one. Every site is taken to cover 0.2 nm², to match the calculated one, to ignore its neighbours and to trap each molecule that strikes it while it's empty. Desorption follows from that by detailed balance. “At once” marks a constant over kT/h, about 10¹³ s⁻¹, where this theory fails and no spread is given. A reaction's rate is how fast an unreacted site is converted for good, if that were its only reaction. A product can fall back until its by-product leaves, or until a further step uses it up, which is assumed to take a second. Only the time that a site spends unreacted is counted, so a rate can exceed that step's. A reaction with no barrier, whose product lies below the bound molecule, is taken straight from the gas, with no wait as that molecule, so its rate is an upper limit. The rate includes the wait for a molecule, so it can't exceed the collisions, and methods that all reach that limit may still differ on the barrier. Tunnelling, other conformers and a weakly bound molecule's free gliding are left out, so the spread isn't the whole error. These are single steps on an ideal face, and not rates of growth.", "celsius": [150, 250, 350], "pressures_Pa": {"precursor": 10, "co-reactant": 100}}, "surfaces": {"oxidised Cu": {"is": "Cu₂O(100) with 5.6 bridging OH per nm² (a model of copper's native oxide)", "note": "A real native oxide is disordered, can have Cu(II) at its top, and has the metal beneath it. This slab has none of those, and no Cu that lacks a bond.", "slab's_band_edges_from_the_vacuum_eV": {"r²SCAN+rVV10": {"highest_filled": -4.16, "lowest_empty": -3.0}, "HSE06-D3(BJ)": {"highest_filled": -4.9, "lowest_empty": -2.51}}}, "SiO₂": {"is": "amorphous SiO₂ with 4.1 OH per nm²", "note": "This is one patch of 1.5 nm² of one glass, whose sites differ from each other and from other patches'. It has strained small rings, and hollows about 5 Å deep.", "slab's_band_edges_from_the_vacuum_eV": {"r²SCAN+rVV10": {"highest_filled": -8.15, "lowest_empty": -1.93}, "HSE06-D3(BJ)": {"highest_filled": -9.09, "lowest_empty": -1.75}}}}, "precursor_on_the_clean_surfaces": {"oxidised Cu": {"cell": "1.43 nm², 120 atoms before the gas, 1×1 k-points and 540 eV", "whole_molecule": {"held_by": "1 hydrogen bond between its N and the face's H", "shortest_distances_Å": {"its N to the face's H": 1.75}, "bader_charge_of_the_bound_molecule_e": 0.02, "binding_energy_eV": {"r²SCAN+rVV10": -1.12, "rev-vdW-DF2": -0.88, "optB88-vdW": -1.16, "HSE06-D3(BJ)": -1.25, "spread": "0.37 eV (33%)"}, "vibrations": "calculated", "desorption": {"log10_prefactor_per_second_at_250_C": 18.1, "log10_rate_constant_per_second": {"r²SCAN+rVV10": [5.8, 8.1, 9.7], "rev-vdW-DF2": [8.6, 10.5, 11.7], "optB88-vdW": [5.2, 7.7, 9.4], "HSE06-D3(BJ)": [4.1, 6.8, 8.6], "spread": [4.5, 3.7, 3.1]}}}, "fastest_reaction_by_r²SCAN+rVV10_at_250_C": {"equation": "O–H* + Mo(NMe₂)₄ → O–Mo(NMe₂)₃* + HNMe₂", "sort": "exchange of its NMe₂ with the face's O–H", "lengths_at_its_top_Å": {"O–H, parting": 1.46, "H–N, forming": 1.11, "Mo–O, forming": 2.96}, "barrier_eV": {"r²SCAN+rVV10": 0.33, "rev-vdW-DF2": 0.38, "optB88-vdW": 0.37, "HSE06-D3(BJ)": 0.53, "spread": "0.20 eV (61%)"}, "top_eV": {"r²SCAN+rVV10": -0.79, "rev-vdW-DF2": -0.5, "optB88-vdW": -0.79, "HSE06-D3(BJ)": -0.72, "spread": "0.29 eV (37%)"}, "reaction_energy_with_the_by_product_in_the_gas_eV": {"r²SCAN+rVV10": -1.28, "rev-vdW-DF2": -1.03, "optB88-vdW": -1.26, "HSE06-D3(BJ)": -1.46, "spread": "0.43 eV (34%)"}, "desorption_barrier_of_the_by_product_eV": {"r²SCAN+rVV10": 0.52, "rev-vdW-DF2": 0.36, "optB88-vdW": 0.5, "HSE06-D3(BJ)": 0.36, "spread": "0.16 eV (31%)"}, "vibrations": "calculated", "log10_prefactor_per_second_at_250_C": 10.7}, "log10_rate_of_the_fastest_reaction_per_site_per_second": {"r²SCAN+rVV10": [4.1, 3.4, 2.4], "rev-vdW-DF2": [1.7, 0.7, 0.0], "optB88-vdW": [4.1, 3.4, 2.4], "HSE06-D3(BJ)": [3.8, 2.8, 1.9], "spread": [2.4, 2.7, 2.4]}, "other_reactions": [{"equation": "Mo(NMe₂)₄ → Mo(NMe₂)₃* + NMe₂*, with further changes of bonds", "r²SCAN+rVV10": {"top_eV": -0.41, "reaction_energy_eV": -1.61}, "notes_on_the_results": {"doubts": ["At 250 °C its product mostly falls back.", "Bonds other than its own changed too, and the energies include that.", "A path with a saddle 0.11 eV lower was passed over, for its poorer product or its other stages."]}}]}, "SiO₂": {"cell": "1.45 nm², 101 atoms before the gas, 1×1 k-points and 540 eV", "whole_molecule": {"held_by": "2 hydrogen bonds between its N and the face's H", "shortest_distances_Å": {"its N to the face's H": 1.6}, "bader_charge_of_the_bound_molecule_e": 0.19, "binding_energy_eV": {"r²SCAN+rVV10": -1.38, "rev-vdW-DF2": -1.27, "optB88-vdW": -1.58, "HSE06-D3(BJ)": -1.42, "ωB97M-V": -1.3, "spread": "0.31 eV (22%)"}, "vibrations": "calculated", "desorption": {"log10_prefactor_per_second_at_250_C": 19.6, "log10_rate_constant_per_second": {"r²SCAN+rVV10": [4.1, 7.1, 9.1], "rev-vdW-DF2": [5.4, 8.1, 10.0], "optB88-vdW": [1.8, 5.2, 7.5], "HSE06-D3(BJ)": [3.7, 6.7, 8.8], "ωB97M-V": [5.1, 7.9, 9.8], "spread": [3.6, 2.9, 2.5]}}}, "fastest_reaction_by_r²SCAN+rVV10_at_250_C": {"equation": "O–H* + Mo(NMe₂)₄ → O–Mo(NMe₂)₃* + HNMe₂", "doubts": ["Some of these results are doubtful; see the notes after them."], "sort": "exchange of its NMe₂ with the face's O–H", "reaction_energy_with_the_by_product_in_the_gas_eV": {"r²SCAN+rVV10": -1.19, "rev-vdW-DF2": -1.06, "optB88-vdW": -1.35, "HSE06-D3(BJ)": -1.28, "ωB97M-V": -1.29, "spread": "0.29 eV (24%)"}, "desorption_barrier_of_the_by_product_eV": {"r²SCAN+rVV10": 0.58, "rev-vdW-DF2": 0.45, "optB88-vdW": 0.6, "HSE06-D3(BJ)": 0.39, "ωB97M-V": 0.6, "spread": "0.21 eV (36%)"}, "vibrations": "calculated", "notes_on_the_results": {"doubts": ["No barrier was found on the path to its product, so its rate is an upper limit."]}}, "log10_rate_of_the_fastest_reaction_per_site_per_second": {"r²SCAN+rVV10": [4.2, 4.1, 4.1], "rev-vdW-DF2": [4.2, 4.1, 4.1], "optB88-vdW": [4.2, 4.1, 4.1], "HSE06-D3(BJ)": [4.2, 4.1, 4.1], "ωB97M-V": [4.2, 4.1, 4.1], "spread": [0.0, 0.0, 0.0]}}}, "co_reactant_on_the_clean_surface": {"oxidised Cu": {"cell": "1.43 nm², 120 atoms before the gas, 1×1 k-points and 540 eV", "whole_molecule": {"held_by": "no bond or hydrogen bond, going by distances", "shortest_distances_Å": {"its H to the face's Cu": 3.04}, "bader_charge_of_the_bound_molecule_e": -0.01, "binding_energy_eV": {"r²SCAN+rVV10": -0.09, "rev-vdW-DF2": -0.07, "optB88-vdW": -0.09, "HSE06-D3(BJ)": -0.1, "spread": "0.03 eV"}, "vibrations": "calculated", "desorption": {"log10_prefactor_per_second_at_250_C": 12.2, "log10_rate_constant_per_second": {"r²SCAN+rVV10": [12.2, 12.3, 12.2], "rev-vdW-DF2": [12.5, 12.4, 12.4], "optB88-vdW": [12.2, 12.2, 12.2], "HSE06-D3(BJ)": [12.1, 12.1, 12.1], "spread": [0.4, 0.3, 0.3]}}}, "fastest_reaction_by_r²SCAN+rVV10_at_250_C": {"equation": "OH* + H₂ → H* + H₂O", "sort": "condensation of its H–H with the face's O–H group", "lengths_at_its_top_Å": {"H–H, parting": 0.88, "H–O, forming": 1.52, "Cu–H, forming": 1.6}, "barrier_eV": {"r²SCAN+rVV10": 1.02, "rev-vdW-DF2": 1.06, "optB88-vdW": 1.12, "HSE06-D3(BJ)": 1.07, "spread": "0.10 eV (10%)"}, "reaction_energy_with_the_by_product_in_the_gas_eV": {"r²SCAN+rVV10": 0.1, "rev-vdW-DF2": 0.08, "optB88-vdW": 0.18, "HSE06-D3(BJ)": 0.02, "spread": "0.16 eV (160%)"}, "desorption_barrier_of_the_by_product_eV": "The products lie under 0.1 eV higher apart than where the path ended, which may be a strained state.", "vibrations": "calculated", "log10_prefactor_per_second_at_250_C": 10.5}, "log10_rate_of_the_fastest_reaction_per_site_per_second": {"r²SCAN+rVV10": [-7.4, -5.2, -3.7], "rev-vdW-DF2": [-8.1, -5.8, -4.2], "optB88-vdW": [-8.5, -6.1, -4.4], "HSE06-D3(BJ)": [-7.8, -5.5, -4.0], "spread": [1.1, 0.9, 0.7]}, "other_reactions": [{"equation": "H₂ → H* + H*", "doubts": ["Some of these results are doubtful; see the notes after them."], "notes_on_the_results": {"doubts": ["At 250 °C its product mostly falls back.", "A stretch of its way has no located saddle, and a higher one may lie there.", "A path with a saddle 0.29 eV lower was passed over, for its poorer product or its other stages."]}}]}}, "co_reactant_on_what_the_precursor_leaves_at_250_C": {"oxidised Cu": {"the_fragment": "It's the product of O–H* + Mo(NMe₂)₄ → O–Mo(NMe₂)₃* + HNMe₂. The fragment is taken as given. By r²SCAN+rVV10 at 250 °C and 10 Pa it forms at 10^3.4 s⁻¹ for each site. An atom that is called the face's may be the fragment's.", "cell": "1.43 nm², 147 atoms before the gas, 1×1 k-points and 540 eV", "whole_molecule": {"held_by": "no bond or hydrogen bond, going by distances", "shortest_distances_Å": {"its H to the face's N": 2.68}, "bader_charge_of_the_bound_molecule_e": 0.0, "binding_energy_eV": {"r²SCAN+rVV10": -0.04, "rev-vdW-DF2": -0.02, "optB88-vdW": -0.04, "HSE06-D3(BJ)": -0.05, "spread": "0.03 eV"}, "vibrations": "calculated", "desorption": {"log10_rate_constant_per_second": {"r²SCAN+rVV10": ["at once", "at once", "at once"], "rev-vdW-DF2": ["at once", "at once", "at once"], "optB88-vdW": ["at once", "at once", "at once"], "HSE06-D3(BJ)": ["at once", "at once", "at once"]}}}, "fastest_reaction_by_r²SCAN+rVV10_at_250_C": {"equation": "Mo(NMe₂)₃* + H₂ → MoH(NMe₂)₂* + HNMe₂", "sort": "transfer of its hydrogen to the fragment's NMe₂", "lengths_at_its_top_Å": {"H–H, parting": 0.92, "H–N, forming": 1.46, "Mo–H, forming": 1.95}, "barrier_eV": {"r²SCAN+rVV10": 0.96, "rev-vdW-DF2": 1.06, "optB88-vdW": 1.1, "HSE06-D3(BJ)": 1.17, "spread": "0.21 eV (22%)"}, "top_eV": {"r²SCAN+rVV10": 0.91, "rev-vdW-DF2": 1.03, "optB88-vdW": 1.06, "HSE06-D3(BJ)": 1.12, "spread": "0.21 eV (23%)"}, "reaction_energy_with_the_by_product_in_the_gas_eV": {"r²SCAN+rVV10": 0.87, "rev-vdW-DF2": 0.89, "optB88-vdW": 0.99, "HSE06-D3(BJ)": 0.79, "spread": "0.20 eV (23%)"}, "the_same_with_the_product_settled_to_a_lower_form_which_the_rates_do_not_use_eV": {"r²SCAN+rVV10": 0.68, "rev-vdW-DF2": 0.72, "optB88-vdW": 0.85, "HSE06-D3(BJ)": 0.68, "spread": "0.17 eV (25%)"}, "desorption_barrier_of_the_by_product_eV": {"r²SCAN+rVV10": 0.97, "rev-vdW-DF2": 0.82, "optB88-vdW": 0.94, "HSE06-D3(BJ)": 0.86, "spread": "0.15 eV (15%)"}, "vibrations": "calculated", "log10_prefactor_per_second_at_250_C": 10.1}, "log10_rate_of_the_fastest_reaction_per_site_per_second": {"r²SCAN+rVV10": [-8.2, -6.1, -4.6], "rev-vdW-DF2": [-9.6, -7.2, -5.6], "optB88-vdW": [-9.9, -7.5, -5.8], "HSE06-D3(BJ)": [-10.6, -8.0, -6.2], "spread": [2.4, 1.9, 1.6]}}, "SiO₂": {"the_fragment": "It's the product of O–H* + Mo(NMe₂)₄ → O–Mo(NMe₂)₃* + HNMe₂. The fragment is taken as given. By r²SCAN+rVV10 at 250 °C and 10 Pa it forms at 10^4.1 s⁻¹ for each site. An atom that is called the face's may be the fragment's.", "cell": "1.45 nm², 128 atoms before the gas, 1×1 k-points and 540 eV", "doubts": ["Some of these results are doubtful; see the notes after them."], "whole_molecule": {"held_by": "2 bonds between its H and the face's Mo", "shortest_distances_Å": {"its H to the face's Mo": 1.76}, "its_most_stretched_bond": "H–H, by 23%", "bader_charge_of_the_bound_molecule_e": -0.16, "binding_energy_eV": {"r²SCAN+rVV10": -0.18, "rev-vdW-DF2": -0.11, "optB88-vdW": -0.09, "HSE06-D3(BJ)": 0.1, "ωB97M-V": 0.13, "spread": "0.31 eV (172%)"}, "vibrations": "calculated", "desorption": {"log10_rate_constant_per_second": {"r²SCAN+rVV10": ["at once", "at once", "at once"], "rev-vdW-DF2": ["at once", "at once", "at once"], "optB88-vdW": ["at once", "at once", "at once"], "HSE06-D3(BJ)": ["at once", "at once", "at once"], "ωB97M-V": ["at once", "at once", "at once"]}}}, "fastest_reaction_by_r²SCAN+rVV10_at_250_C": {"equation": "Mo(NMe₂)₃* + H₂ → MoH(NMe₂)₂* + HNMe₂", "sort": "transfer of its hydrogen to the fragment's NMe₂", "lengths_at_its_top_Å": {"H–H, parting": 1.09, "H–N, forming": 1.28, "Mo–H, forming": 1.83}, "barrier_eV": {"r²SCAN+rVV10": 1.02, "rev-vdW-DF2": 1.05, "optB88-vdW": 1.08, "HSE06-D3(BJ)": 0.81, "ωB97M-V": 0.79, "spread": "0.29 eV (28%)"}, "top_eV": {"r²SCAN+rVV10": 0.84, "rev-vdW-DF2": 0.93, "optB88-vdW": 0.99, "HSE06-D3(BJ)": 0.91, "ωB97M-V": 0.92, "spread": "0.15 eV (18%)"}, "reaction_energy_with_the_by_product_in_the_gas_eV": {"r²SCAN+rVV10": 0.84, "rev-vdW-DF2": 0.89, "optB88-vdW": 0.98, "HSE06-D3(BJ)": 0.77, "ωB97M-V": 0.74, "spread": "0.24 eV (29%)"}, "desorption_barrier_of_the_by_product_eV": {"r²SCAN+rVV10": 0.76, "rev-vdW-DF2": 0.66, "optB88-vdW": 0.7, "HSE06-D3(BJ)": 0.56, "ωB97M-V": 0.8, "spread": "0.24 eV (32%)"}, "vibrations": "calculated", "log10_prefactor_per_second_at_250_C": 13.8}, "log10_rate_of_the_fastest_reaction_per_site_per_second": {"r²SCAN+rVV10": [-6.8, -4.7, -3.3], "rev-vdW-DF2": [-8.0, -5.7, -4.2], "optB88-vdW": [-8.6, -6.2, -4.6], "HSE06-D3(BJ)": [-7.6, -5.4, -3.9], "ωB97M-V": [-7.8, -5.6, -4.1], "spread": [1.8, 1.5, 1.3]}, "notes_on_the_results": {"doubts": ["The bound molecule has a bond far longer than in the gas (H–H, by 23%), so it's only loosely called whole.", "D3's coefficients for Mo switch near these structures, by a step of about 0.09 eV for each such atom, so HSE06-D3(BJ)'s values are less sure."]}}}, "comparison": {"about": "These are calculated steps on ideal slabs, and no forecast of whether or where a film grows, even where the methods agree. A rule that we built on such steps called 22 of 50 published cases of selective deposition rightly (44%), where always saying “no selectivity” gets 25. What follows comes from the same states as the rates above. The precursor's uptake is how often an empty site gains it for at least a second. Where the bound molecule stays that long, every collision is assumed to count, less any that a calculated saddle before that state turns back. Otherwise it's the collisions times the chance of its likeliest reaction that leaves its central atom there. It has a range where a product can fall back or carry that atom off, or where the whole molecule, if it ignored its neighbours, would fill most sites but leaves within a second, as the further step that uses that state up takes a second or no time. Where r²SCAN+rVV10 has a by-product leave within that second, its calculated exit is the further step, and gives no range.", "log10_of_the_precursor's_uptake_on_oxidised Cu_over_that_on_SiO₂": {"r²SCAN+rVV10": [0.0, -0.8, -1.7], "rev-vdW-DF2": [-2.5, -3.4, -4.1], "optB88-vdW": [0.0, -0.8, -1.7], "HSE06-D3(BJ)": [-0.2, -1.3, -2.3], "spread": [2.5, 2.6, 2.4]}, "at_250_C": "By r²SCAN+rVV10, on oxidised Cu the precursor is taken up by reacting (O–H* + Mo(NMe₂)₄ → O–Mo(NMe₂)₃* + HNMe₂), at about 10^3 s⁻¹. On SiO₂ the precursor is taken up by reacting (O–H* + Mo(NMe₂)₄ → O–Mo(NMe₂)₃* + HNMe₂), at about 10^4 s⁻¹. On SiO₂ DFT didn't search for a barrier on the way to that path's start, so the rate may be too high. Its calculated uptake is within tenfold on the two by r²SCAN+rVV10 and optB88-vdW, but at least tenfold faster on SiO₂ by rev-vdW-DF2 and HSE06-D3(BJ). It's over 1 s⁻¹ on both by all 4 methods."}, "run_times": {"about": "Measured hours of all the calculations that this pair draws on, most of which other records share. A card is a GPU.", "programs": ["dft", "dft", "PET-MAD-S 1.6.0", "simple-dftd3 1.7"], "r²SCAN+rVV10": {"core_hours": 700.45}, "rev-vdW-DF2": {"core_hours": 51.05}, "optB88-vdW": {"core_hours": 47.31}, "HSE06-D3(BJ)": {"core_hours": 310.98, "card_hours": 0.1}, "ωB97M-V": {"core_hours": 35.13, "card_hours": 0.09}, "searches, and other runs": {"core_hours": 280.98, "card_hours": 0.25}}}